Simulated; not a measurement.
{"formula": "Ac6MnSi2S14", "space_group": "P3", "property": "magnetic ordering temperature, exchange couplings and magnons", "method": {"name": "r²SCAN+rVV10 fit to collinear orders' energies, with a classical Monte Carlo", "program": "The DFT code and UppASD 6.0.2", "known_error": "On insulators in our tests, it came within a quarter of the measured ordering temperature for 8 of 17, and was mostly too high."}, "notes": ["These values belong to the calculated collinear order, which may well not be the real one, and another order would have others.", "The couplings are from the energies of collinear orders, with the relaxed crystal held. 6 runs were made, in cells of up to 46 atoms. The k-meshes have 8 to 12 points.", "The model leaves out anisotropy, which can hold a collinear order against a small gain.", "The Curie–Weiss temperature is much rougher than an ordering temperature, and can have the wrong sign where couplings compete.", "A coupling's neighbours are the number of such pairs that an atom of its first site has, on average.", "With the same couplings, quantum spins S would have mean-field and Curie–Weiss temperatures (S + 1)/S times as large as these classical ones.", "For Cr, Mn, Fe and Ni, r²SCAN's couplings are about 1.2 to 2.2 times too strong (judging by Alaei et al., arXiv:2504.15764). Classical spins order too low, which partly hides that in the temperature.", "The values leave out spin–orbit coupling.", "The remaining notes are on the crystal's structure and ground state.", "Without a U, the gap in r²SCAN+rVV10 of a compound with moments on an open d shell can be several times too narrow.", "r²SCAN+rVV10 can choose the wrong magnetic order, or give one to a crystal that really has none."], "caution": "Some of these results are doubtful; see the notes after them.", "structure": {"cell": {"a": 10.674, "c": 5.841}, "sites": [["Mn", "1a", 0, 0, -0.0022], ["Ac", "3d", 0.1192, 0.3575, 0.2473], ["Ac", "3d", 0.3577, 0.2369, 0.7373], ["Si", "1b", "1/3", "2/3", 0.666], ["Si", "1c", "2/3", "1/3", 0.1553], ["S", "1b", "1/3", "2/3", 0.0251], ["S", "1c", "2/3", "1/3", 0.5152], ["S", "3d", 0.0798, 0.2397, 0.7624], ["S", "3d", 0.1221, 0.5955, 0.531], ["S", "3d", 0.2395, 0.1619, 0.2377], ["S", "3d", 0.5273, 0.1214, 0.0229]], "relaxed_in": "r²SCAN+rVV10", "starting_structure": "a guess, made by putting other elements into another crystal's structure, and relaxing or resizing it with learned potentials"}, "values": {"curie_temperature_K": null, "mean_field_temperature_K": null, "curie_weiss_temperature_K": -3.0, "model_keeps_the_order": false, "magnon_bandwidth_meV": null, "mean_spins_with_what_they_induce_μB": {"Mn": 5.0}, "chief_couplings": [{"pair": "Mn–Mn", "distance_Å": 5.84, "neighbours": 2, "J_meV": -0.31}, {"pair": "Mn–Mn", "distance_Å": 10.67, "neighbours": 6, "J_meV": -0.03}]}, "ground_state": {"method": "r²SCAN+rVV10", "program": "dft", "energy_above_hull_meV_per_atom": 0, "magnetic_order": "ferromagnetic", "kind_of_order_is_decided_in_this_method": false}, "notes_on_the_results": {"notes": ["They are fitted to E = −Σ J e·e over pairs of unit vectors, so a positive J favours parallel spins. There are 2 couplings, out to 10.7 Å, which take in those of longer bonds. The fit misses the energies by 0.03 meV per spin, where those energies span 0.73 meV per spin. So large a misfit could hide weak couplings that matter, so the results are rough. One of the orders lies 0.70 meV per spin below the calculated order.", "All of one atom's couplings add up to: Mn −0.78 meV.", "Cooled in UppASD, the model ends in a spiral with a period of about 9.4 Å, 0.74 meV per spin below this order. In that state the Mn–Mn pairs at 5.84 Å that are parallel in this order have a mean cosine of −1.00, and the Mn–Mn pairs at 10.67 Å that are parallel in this order have a mean cosine of −0.50.", "In a classical Monte Carlo (UppASD) the cooled state orders at 0.99 K, against 2.7 K in mean field. Since that state isn't the collinear order that was calculated, neither of its temperatures is given as a value.", "The remaining notes are on the crystal's structure and ground state.", "The magnetic order is undecided, since the lowest states are too close to rank with confidence."]}, "run_times": {"this_property": ["r²SCAN+rVV10 single point, 6 runs (46 atoms, spin-polarised): from 1.7 min to 3.2 min (both of those: 12 k-points) on 16 vCPUs (Intel Xeon), summing to 14 min.", "UppASD, classical Heisenberg Monte Carlo temperature scan with the model's ground state (1 spin and 4 couplings per cell, supercells of some thousands of spins): 44 s on 16 vCPUs (AMD EPYC).", "Together these used 4.0 vCPU-hours."]}}